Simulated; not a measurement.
{"formula": "YAlF6", "space_group": "Fm-3m", "property": "point defect", "of": {"defect": "Pm on Y's site"}, "method": {"name": "r²SCAN supercell at one k-point, searched from several starting structures in PBEsol, corrected for its size, and set against HSE06's band edges, with the 4f electrons of Pm held in the core, as many as Pm³⁺ has", "program": "VASP 6.6.1, with our DFT code for the band edges and the permittivity, and pydefect 0.10.1 for the correction", "known_error": "This sort of defect wasn't checked systematically, but donors' levels deeper than 0.1 eV were 0.4 eV from measured ones on average, and anion vacancies' 0.6 eV; any level at which the 4f shell of Pm gains or loses an electron is missing, and so is any charge that needs one; formation energies were 0.5 eV off for Schottky and Frenkel pairs, nearly all in halides, and a like calculation of neutral oxygen vacancies was 0.8 eV off."}, "notes": ["The 4f electrons of Pm are held in the core, so any band edge, level or trapping that they would bring is left out.", "An electron that might trap itself beside it wasn't sought. Only the nearest neighbours are listed, so longer bonds may be left out.", "The remaining notes are on the crystal's structure and ground state.", "The gap of a halide in r²SCAN is typically 25 to 35% too narrow, by our tests."], "caution": "Some of these results are doubtful; see the notes after them.", "structure": {"cell": {"a": 7.949}, "sites": [["Y", "4a", 0, 0, 0], ["Al", "4b", 0.5, 0.5, 0.5], ["F", "24e", 0.273, 0, 0]], "relaxed_in": "r²SCAN", "starting_structure": "a calculated one from the Alexandria database"}, "values": {"stable_charges": null, "transition_levels": null, "formation_energy_with_fermi_level_at_valence_band_top_eV": null, "formation_energy_with_fermi_level_in_mid_gap_eV": null}, "ground_state": {"method": "r²SCAN", "program": "our DFT code", "energy_above_hull_meV_per_atom": 43, "magnetic_order": "none"}, "notes_on_the_results": {"notes": ["Charges from +2 to −2 were calculated, in a supercell of 48 atoms whose images lie 9.7 Å apart. There, at one mean-value k-point, away from Γ, VASP relaxed 15 defect structures with PBEsol, and then, with r²SCAN, the best at each charge that the defect held. A relaxation stops, often at its first step in the second functional, once it is predicted to gain under 4 meV more in the first or 8 meV in the second, and that gain is counted. One that runs out of steps may have up to 50 meV left. The size correction (after Kumagai and Oba) uses a static permittivity of 5.1.", "The band edges are HSE06's, by our DFT code, 9.6 eV apart. Aligned by the mean electrostatic potential, HSE06's valence-band top lies 1.11 eV below r²SCAN's, and its conduction-band bottom 0.27 eV above r²SCAN's, whose gap is 8.18 eV with the supercell's settings. Unless it is said below, a deep level stays put while those edges move, so its depth changes by that edge's shift.", "The defect's levels aren't settled, since at a charge of −2 the whole cell rearranged. Started from the same rearrangement, the perfect supercell gains nothing that matters in PBEsol, so the rearrangement is the defect's own, and reaches too far for this cell.", "The study goes on without counting those runs of the defect, so none of the numbers below is settled. That leaves no calculated state at a charge of −2, though one there may be stable. It may lie far lower, so any formation energy below may be far too high, and any charge beyond those that were calculated is a guess. As the Fermi level rises through the gap, the defect's charge goes from +1 to 0. (+1/0) lies 1.81 eV above the valence-band top and 7.75 eV below the conduction-band bottom: its hole traps itself on a single F (one with 1 Al and 1 Pm neighbours). That comes from the closed shell's own orbital, counted from the band edge, which avoids the self-interaction that spreads such a carrier. This level moves with that edge, so HSE06's shift is no part of its depth. This study doesn't try the perfect crystal, which may trap a hole as deeply by itself.", "At a charge of 0, it has 6 F at 2.23 Å, where Y had 6 F at 2.17 Å. At a charge of +1 the defect has the trapped hole. 88% of its orbital is on one F, with 8% on another F nearby. The first F's bond to Al, of 1.79 Å, lengthens by 1.06 Å, and its bond to Pm, of 2.23 Å, lengthens by 0.34 Å. The angle between those two bonds closes from 179° to 113°.", "Formation energy, not settled: 0.38 eV with the Fermi level in mid-gap (−1.43 eV at the valence-band top and 0.38 eV at the conduction-band bottom), under the conditions of growth that favour the defect most, with chemical potentials, counted from the elements at 0 K, of −14.62 eV for Pm and −14.67 eV for Y, in equilibrium with solid YF₃ from the Materials Project and solid PmF₃ (structure by analogy). Where the energy is below zero, the defect would form until it had moved the Fermi level. These energies put the crystal 43 meV per atom above its competing phases of other formulas, so it is taken as level with them, which narrows the chemical potentials' range or fixes them.", "At a charge of +1 the defect can capture an electron from the conduction-band bottom, which frees 7.75 eV. Its luminescence isn't settled, since its levels aren't, so these numbers are only for information. The atoms then move, by 9.9 amu^½ Å in mass-weighted distance, and give 3.80 eV to phonons, so the emission peaks at 3.94 eV. Of that relaxation, 0.68 eV is the correction for the cell's size, mostly for the ions' polarisation beyond it. The motion and its forces are only those within the cell. By the forces that set off that motion, the phonons' mean energy is 30 meV, and so the Huang–Rhys factor is 126. That makes the band 0.80 eV wide at half its height in the cold, and 1.10 eV at 300 K. The two states' parabolas cross 1.0 eV up, which is the classical barrier to capture without light. Any error in HSE06's gap passes into these energies.", "These further numbers aren't settled. A state at a charge of −2 isn't counted, since the whole cell rearranged. If it is counted, then by r²SCAN's own states, at 0, −1 and −2, without the trapped one, the uncounted state at a charge of −2 misses being stable by 0.54 eV."]}, "run_times": {"this_property": ["Our DFT code, r²SCAN single point (8 atoms, 4×4×4 k-mesh): 6 s on 4 vCPUs (Intel Xeon).", "Our DFT code, HSE06 single point (8 atoms, 4×4×4 k-mesh): 13 s on 16 vCPUs (Intel Xeon).", "Our DFT code, r²SCAN single point with band energies (8 atoms, 5×5×5 k-mesh, bands at 4 k-points): 6 s on 4 vCPUs (Intel Xeon).", "Our DFT code, r²SCAN DFPT Γ-point phonons, permittivity and Born charges with their ground state (8 atoms, 4×4×4 k-mesh, further k-points of its own for the field's response): 30 s on 4 vCPUs (Intel Xeon).", "pydefect, finite-size charge corrections, 18 runs: 1 to 4 s each on 4 vCPUs (AMD EPYC), summing to 37 s.", "Its runs, timed or not, include those on the perfect crystal, and any on an element, but not those behind its hull of competing phases."]}}